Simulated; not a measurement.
{"formula": "MgPtTe", "space_group": "F-43m", "property": "orbital make-up of the electronic states", "method": {"name": "r²SCAN, with Löwdin's projections of the states", "program": "our DFT code", "known_error": "In our tests on 61 crystals, our DFT code and VASP agreed within 0.05 eV on a centre and 1 point on a share nine times in ten, but another choice of orbitals often changes a share by 10 to 60% of itself, and typically moves a centre by 0.1 eV, or by 0.3 for an early metal's d and 0.7 for a metal's p."}, "notes": ["Our DFT code projects the states on free atoms' orbitals, made orthogonal by Löwdin's method, and our own script averages over energy, so counts and shares are approximate.", "A shell's centre is the mean energy of the middle 80% of its filled states, over all its element's atoms, and its marks are the means around their 10% and 90% points. Its count includes its share of the bonds, so a formally empty shell has one too.", "Energies are from the Fermi level, and states are counted down to −12 eV, or −17 for Te 5s and Te 5p. A shell may have gaps between its marks, so its centre is a mean and needn't be a level. Weight in a distant band can pull a mark far out, and the centre too.", "Densities of states are of both spins, and are converged to about 5%, except beside narrow peaks and in dips. Those at the Fermi level are averaged over about 0.1 eV, so beside a steep edge they take in its tail.", "The rest of the states lies in shells that aren't named, such as most elements' outer s, or in no orbital, as between the atoms. Most metals' empty p shells aren't projected on, so their neighbours' counts and shares take in part of that weight.", "These states are calculated without spin–orbit coupling, which would split Pt 5d and Te 5p."], "structure": {"cell": {"a": 6.354}, "sites": [["Mg", "4a", 0, 0, 0], ["Pt", "4c", 0.25, 0.25, 0.25], ["Te", "4b", 0.5, 0.5, 0.5]], "relaxed_in": "r²SCAN", "starting_structure": "a calculated one from the Open Quantum Materials Database"}, "values": {"filled_shells": {"Pt 5d": {"electrons_per_atom": 9.3, "centre_eV": -4.06, "lower_mark_eV": -5.9, "upper_mark_eV": -2.3}, "Te 5s": {"electrons_per_atom": 1.8, "centre_eV": -13.14, "lower_mark_eV": -13.8, "upper_mark_eV": -7.5}, "Te 5p": {"electrons_per_atom": 4.6, "centre_eV": -5.03, "lower_mark_eV": -7.4, "upper_mark_eV": -1.6}}, "states_at_the_fermi_level_per_eV_per_atom": 0.13, "mean_states_per_eV_per_atom_in_ranges_from_the_fermi_level": {"−1.5 to 0 eV": 0.17, "−0.3 to 0 eV": 0.088, "0 to 0.3 eV": 0.18, "0 to 1.5 eV": 0.33}, "shares_at_the_fermi_level_percent": {"Te 5p": 38, "Pt 5d": 17, "Te 5s": 8, "the rest": 38}, "states_at_the_fermi_level_per_eV_per_atom_of_its_element": {"Pt 5d": 0.068, "Te 5s": 0.031, "Te 5p": 0.15}}, "ground_state": {"method": "r²SCAN", "program": "our DFT code", "energy_above_hull_meV_per_atom": 78, "magnetic_order": "none"}, "notes_on_the_results": {"notes": ["Within 1.5 eV of the Fermi level the density of states, per eV and atom and averaged over about 0.1 eV, is highest (0.54) at +1.35 eV. Within 1.5 eV of the Fermi level it is lowest (0.082) at −0.25 eV."]}, "run_times": {"this_property": ["Our DFT code, r²SCAN single point with density of states (3 atoms, 10×10×10 k-mesh, 18×18×18 k-mesh for the density of states): 12 s on 4 vCPUs (AMD EPYC)."]}}